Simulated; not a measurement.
{"formula": "K3Yb(SO4)3", "space_group": "Cc", "property": "magnetic ground state among collinear orders", "method": {"name": "r²SCAN", "program": "dft", "known_error": "On compounds of Ce, Yb and the actinides in our tests, it told rightly whether a magnet has a net moment or is an antiferromagnet in 29 of 41, and gave moments to 30 of 43 that have no magnetic order. Its competing phases and elements may have used any of our builds. Put on one zero, their energies agreed within 0.13 meV per atom in nine of ten, but about one magnetic run in fifty ended in another state."}, "notes": ["The moments are spins alone, and a site's is that within a sphere whose radius is about 0.4 of its atom's shortest bond.", "The values with spin–orbit coupling rest on a further run, with no atom moved and the spins started along c. All the others leave it out.", "r²SCAN binds trivalent Yb too weakly, by about 0.6 eV for each Yb atom beyond its usual error, and divalent YbCl₂ by 0.4, in our tests against measurement. It also puts Yb's filled 4f levels too high, which narrows the gap of a compound of divalent Yb or closes it.", "Beside the open 4f shell of trivalent Ce, Eu or Yb, the gap in r²SCAN usually opens at the 4f levels, and was 4 to 8 times too narrow in our tests on five oxides.", "With spin–orbit coupling a gap in r²SCAN is usually too narrow, so it needn't be nearer the real one than the gap without."], "caution": "Some of these results are doubtful; see the notes after them.", "values": {"magnetic_order": "ferromagnetic", "kind_of_order_is_decided_in_this_method": false, "net_moment_μB_per_formula_unit": 1.0, "magnetisation_T": 0.04, "site_moments_μB": {"Yb": 0.93}, "with_spin_orbit": {"sizes_of_spin_moments_μB": {"Yb": 0.85}, "net_spin_moment_μB_per_formula_unit": 0.91}, "without_it_on_the_same_k_points": {"sizes_of_spin_moments_μB": {"Yb": 0.93}, "net_spin_moment_μB_per_formula_unit": 1.0}, "list_of_orders": [{"order": "parallel spins", "energy_meV_per_magnetic_atom": 0}, {"order": "spins opposed in none of the Yb–Yb pairs at 5.32 Å and half at 6.55 Å", "energy_meV_per_magnetic_atom": 0.0}, {"order": "spins opposed in half of the Yb–Yb pairs at 5.32 Å and none at 6.55 Å", "energy_meV_per_magnetic_atom": 0.1}, {"order": "spins opposed in none of the Yb–Yb pairs at 5.32 Å and all at 6.55 Å", "energy_meV_per_magnetic_atom": 0.1}, {"order": "spins opposed in all of the Yb–Yb pairs at 5.32 Å and none at 6.55 Å", "energy_meV_per_magnetic_atom": 0.1}]}, "structure": {"cell": {"a": 10.318, "b": 14.966, "c": 9.028, "beta": 124.23}, "sites": [["K", "4a", 0, 0.018, 0], ["K", "4a", 0.0975, 0.4363, 0.9063], ["K", "4a", 0.139, 0.2444, 0.2454], ["Yb", "4a", 0.3298, 0.1584, 0.8912], ["S", "4a", 0.2453, 0.357, 0.6268], ["S", "4a", 0.3202, 0.0603, 0.5216], ["S", "4a", 0.4927, 0.31, 0.2406], ["O", "4a", 0.0662, 0.1461, 0.6567], ["O", "4a", 0.0808, 0.3335, 0.4787], ["O", "4a", 0.1222, 0.1918, 0.9359], ["O", "4a", 0.1588, 0.0622, 0.3628], ["O", "4a", 0.247, 0.4436, 0.7036], ["O", "4a", 0.3051, 0.2874, 0.7695], ["O", "4a", 0.322, 0.0681, 0.6872], ["O", "4a", 0.3399, 0.3561, 0.5524], ["O", "4a", 0.357, 0.3598, 0.2062], ["O", "4a", 0.3918, 0.0296, 0.0367], ["O", "4a", 0.4162, 0.1303, 0.5155], ["O", "4a", 0.4482, 0.2166, 0.175]], "relaxed_in": "r²SCAN", "starting_structure": "a calculated one from the Materials Project"}, "ground_state": {"method": "r²SCAN", "program": "dft", "energy_above_hull_meV_per_atom": 0}, "notes_on_the_results": {"notes": ["By their coarse meshes of k-points, the list's energies can be several meV off.", "The lowest orders that were compared lie within 1 meV per magnetic atom of each other, so in this method the crystal would order only below about 10 K, if at all, unless other pairs of spins couple more strongly.", "Learned potentials relaxed some other structures of this formula and put them higher, and DFT didn't calculate them, so one may still be lower.", "The magnetic order is undecided, since the lowest states are too close to rank with confidence. One of them has opposed spins and no net moment, and the values are for another.", "This is the lowest state found from ten collinear starts. The list's distances and energies, per Yb, are from rougher runs with fewer k-points, on the structure relaxed from parallel spins. In the rougher runs, an opposed order at +0.1 meV per Yb has a gap in r²SCAN that is 0.06 eV wider than parallel spins'. The list leaves out further states, from +0.1 up.", "The ground state's band edges weren't searched for again with spin–orbit coupling, so its gap with that may be too wide."]}}